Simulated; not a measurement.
{"formula": "Y4Ga12Ge", "space_group": "Im-3m", "property": "plasma frequency and Fermi velocity", "method": {"name": "r²SCAN", "program": "The DFT code and BoltzTraP2 26.3.1", "known_error": "In our tests on 28 metals, its plasma frequencies missed the measured ones by 13% in the median and were mostly too high, most of all in the magnets Fe and FeSn, at 1.7 and 2.6 times the measured."}, "notes": ["BoltzTraP2 interpolated the bands from 165 irreducible k-points. The sums over the Fermi surface are at 300 K, without spin–orbit coupling. The plasma frequency is Drude's, unscreened. All electrons are taken to have one mean free path λ, which isn't calculated. Correlations that make electrons heavier are left out."], "values": {"plasma_frequency_eV": 4.34, "rms_fermi_velocity_1e5_m_per_s": 4.97, "resistivity_times_mean_free_path_1e-16_ohm_m2": 15.2}, "structure": {"cell": {"a": 8.709}, "sites": [["Y", "8c", 0.25, 0.25, 0.25], ["Ga", "12d", 0.25, 0, 0.5], ["Ga", "12e", 0.3124, 0, 0], ["Ge", "2a", 0, 0, 0]], "relaxed_in": "r²SCAN", "starting_structure": "a calculated one from the Alexandria database"}, "ground_state": {"method": "r²SCAN", "program": "dft", "energy_above_hull_meV_per_atom": 80, "magnetic_order": "none"}, "notes_on_the_results": {"notes": ["On their own k-mesh, these sums have 0.57 states per eV and atom at the Fermi level."]}, "run_times": {"this_property": ["r²SCAN single point with band energies (17 atoms, 6×6×6 k-mesh, bands at 16 k-points): 23 s on 4 vCPUs (Intel Xeon).", "r²SCAN single point with band energies, 6 runs (17 atoms, 6×6×6 k-mesh): from 9 s (bands at 35 k-points) to 35 s (bands at 320 k-points) on 16 vCPUs, summing to 2.0 min.", "BoltzTraP2, band interpolation and Boltzmann transport, 4 runs (17 atoms, 8 bands): from 4 s (16 irreducible k-points) to 6 s (165 irreducible k-points) on 4 vCPUs (AMD EPYC), summing to 21 s.", "Together these used 34 vCPU-minutes."]}}